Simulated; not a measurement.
{"formula": "Cu2HfIn", "space_group": "Fm-3m", "property": "surface energy and work function", "of": {"face": "(1 0 0)", "terminations": ["2 Cu, with HfIn at 1.59 Å beneath it as cut", "HfIn, with 2 Cu at 1.59 Å beneath it as cut"]}, "method": {"name": "r²SCAN on a slab", "program": "dft", "known_error": "In our r²SCAN tests, work functions were 0.2 eV too low on average and up to 0.7 (37 faces of 16 crystals), and five elements' mean surface energies within 21% of measurement; compounds' are untested."}, "notes": ["The surface stress is rough: in our test on one face of a metal, it went from 0.8 to 1.9 N/m with the mesh and the thickness.", "The cut breaks 19.8 Cu–Hf (2.75 Å), 19.8 Cu–In (2.75 Å), 9.9 Cu–Cu (3.17 Å) and 9.9 Hf–In (3.17 Å) bonds per nm², for the two new faces together.", "The slab's two sides differ, so its energy and stress are their means, and any pair of numbers is in the order of the terminations.", "The slab is bare and stoichiometric. A learned potential (PET-OMat) chose its cut and starting positions, from which r²SCAN relaxed it, with its middle held. A reconstruction may have been missed, and no other thickness was tried.", "The values leave out spin–orbit coupling."], "structure": {"cell": {"a": 6.349}, "sites": [["Cu", "8c", 0.25, 0.25, 0.25], ["Hf", "4a", 0, 0, 0], ["In", "4b", 0.5, 0.5, 0.5]], "relaxed_in": "r²SCAN", "starting_structure": "a calculated one from the Materials Project", "slab": {"atoms": 20, "thickness_A": 15.9, "surface_cell": {"a": 4.49, "b": 4.49, "gamma": 90.0}}}, "values": {"mean_surface_energy_J_per_m2": 1.79, "work_function_eV": [4.5, 4.05], "mean_tensile_surface_stress_averaged_over_directions_N_per_m": 2.8, "outer_atoms_move_out_from_slab_middle_A": [{"Cu": -0.09}, {"Hf": -0.07, "In": 0.17}]}, "ground_state": {"method": "r²SCAN", "program": "dft", "energy_above_hull_meV_per_atom": 0, "magnetic_order": "none"}, "notes_on_the_results": {"notes": ["Another cut of this face gives 1.79 J/m²."]}, "run_times": {"this_property": ["The learned potential PET-OMat, first guess at the structure, which DFT may not use (4 atoms): 7 s on 4 vCPUs (Intel Xeon).", "The learned potential PET-OMat, screening and relaxations of candidate slabs, 3 runs (at most 112 atoms): from 34 s (1 face) to 90 s (8 faces) on 16 vCPUs (AMD EPYC), summing to 2.9 min.", "r²SCAN relaxation in a fixed cell (28 atoms, 54 k-points, cell with vacuum, 4 steps): 2.2 min on 4 vCPUs (Intel Xeon Platinum 8488C).", "r²SCAN relaxation in a fixed cell, 4 runs (cell with vacuum): from 26 s (16 atoms, 81 k-points, 4 steps) to 80 s (40 atoms, 45 k-points, 5 steps) on 16 vCPUs (AMD EPYC), summing to 3.0 min.", "r²SCAN single point, 4 runs: from 33 s (4 atoms, 3,042 k-points) to 1.9 min (4 atoms, 3,549 k-points) on 4 vCPUs, summing to 5.4 min.", "r²SCAN single point, 6 runs: from 21 s (16 atoms, 169 k-points, cell with vacuum) to 70 s (40 atoms, 91 k-points, cell with vacuum) on 16 vCPUs (AMD EPYC), summing to 4.0 min.", "Together these used 3.2 vCPU-hours.", "These runs were for 5 cuts of its faces together."]}}